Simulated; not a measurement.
{"formula": "NiCo4S8", "space_group": "F-43m", "property": "magnetic moments under pressure", "method": {"name": "r²SCAN, from cells of slightly less and more volume with the shape and atoms relaxed, at 0 K", "program": "dft", "known_error": "In our tests of r²SCAN on three strongly magnetic metals, the net moment's fall with pressure was within 12% of the measured one in two of them, but three times too small in YFe₂, and in 29 crystals whose d ln m/d ln V was 1 or more, another meta-GGA found no magnetic order in half, and typically differed by a factor of two in the rest."}, "notes": ["The remaining notes are on the crystal's structure and ground state.", "Without a U, r²SCAN can turn an insulating sulfide or selenide with moments into a metal, as r²SCAN did GaV₄S₈ in our tests, though most such metals had no gap in HSE06 either."], "caution": "The crystal's structure or ground state is in some doubt; see the notes after the results.", "structure": {"cell": {"a": 9.316}, "sites": [["Ni", "4a", 0, 0, 0], ["Co", "16e", 0.3782, 0.3782, 0.3782], ["S", "16e", 0.134, 0.134, 0.134], ["S", "16e", 0.6146, 0.6146, 0.6146]], "relaxed_in": "r²SCAN", "starting_structure": "a calculated one from the Alexandria database"}, "values": {"log_moment_slope_with_log_volume": null, "hydrostatic_bulk_modulus_GPa": 73.2}, "ground_state": {"method": "r²SCAN", "program": "dft", "energy_above_hull_meV_per_atom": 52, "magnetic_order": "antiferromagnetic", "kind_of_order_is_decided_in_this_method": false}, "notes_on_the_results": {"notes": ["With 2% less and more volume (steps of 0.02 in ln V), and the shape and atoms relaxed, in the same magnetic order, the pressure changes by +1.46 and −1.47 GPa, which is a bulk modulus of 73.2 GPa.", "The moments are lost when squeezed, so no slope is given. From the squeezed cell to the stretched one, the integral of the spin density's size is 0.000, 0.076 and 0.101 μB per atom.", "The remaining notes are on the crystal's structure and ground state.", "The magnetic order is undecided, since the lowest states are too close to rank with confidence. Only some starts reach its moments, and DFT often gives such a metal moments that the real one lacks, so this one's may not be real."]}, "run_times": {"this_property": ["r²SCAN relaxation in a fixed cell, 9 runs (26 atoms, 256 k-points, spin-polarised): from 79 s (2 steps) to 5.0 min (4 steps) on 16 vCPUs (AMD EPYC), summing to 24 min."]}}